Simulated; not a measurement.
{"formula": "C9H10EuNO12", "space_group": "P-1", "property": "band gap", "method": {"name": "HSE06, without phonons or spin–orbit coupling", "program": "dft", "known_error": "We have no test on trivalent europium, whose empty 4f level may set the gap, and in our tests on three chalcogenides of divalent europium, whose gaps start from 4f levels, HSE06 was 1 to 1.5 eV narrower than the measured gap."}, "notes": ["HSE06 with spin–orbit coupling isn't set up here for magnets.", "Spin–orbit coupling, which is left out, splits a partly filled f shell, and may change this gap markedly.", "Coordinates of k are in the reciprocal axes of the conventional cell.", "The remaining notes are on the crystal's structure and ground state.", "r²SCAN puts Eu's filled 4f levels too high, which narrows the gap of a compound of divalent Eu or closes it, and its volume can be 5% too small. It also binds trivalent Eu too weakly, by about 0.6 eV for each Eu atom beyond its usual error, in our test against measurement.", "r²SCAN+rVV10 can choose the wrong magnetic order, or give one to a crystal that really has none."], "caution": "The crystal's structure or ground state is in some doubt; see the notes after the results.", "values": {"band_gap_eV": 2.94, "gap_type": "direct", "valence_top_at": "zone-boundary point k = (0, 0, 0.5)", "conduction_bottom_at": "zone-boundary point k = (0, 0, 0.5)", "least_direct_gap_eV": 2.94, "band_gap_with_spin_orbit_eV": null}, "structure": {"cell": {"a": 8.688, "b": 9.438, "c": 8.945, "alpha": 75.24, "beta": 86.19, "gamma": 66.82}, "sites": [["N", "2i", 0.0491, 0.2379, 0.4469], ["H", "2i", 0.2107, 0.95, 0.924], ["H", "2i", 0.2131, 0.6489, -0.0018], ["H", "2i", 0.2417, 1.0055, 0.0653], ["H", "2i", 0.3618, 0.608, 0.8229], ["H", "2i", 0.3666, 0.6924, 0.3479], ["H", "2i", 0.3063, 0.2621, -0.0659], ["H", "2i", 0.3346, 0.4555, 0.9327], ["H", "2i", 0.4097, 0.0295, 0.849], ["H", "2i", 0.4375, 0.1337, 0.6879], ["H", "2i", 0.5057, 0.8112, 1.004], ["Eu", "2i", 0.3224, 0.1864, 0.3115], ["C", "2i", -0.0117, 0.1187, 0.2652], ["C", "2i", 0.0227, 0.2976, 0.5701], ["C", "2i", 0.0651, 0.8015, 0.6035], ["C", "2i", 0.1275, 0.6723, 0.354], ["C", "2i", 0.1587, 0.6065, 0.2145], ["C", "2i", 0.1744, 0.3055, 0.6335], ["C", "2i", 0.2181, 0.7784, 0.5328], ["C", "2i", 0.2494, 0.7111, 0.4067], ["C", "2i", 0.35, 0.8209, 0.5878], ["O", "2i", 0.1017, 0.9408, 0.7728], ["O", "2i", 0.1694, 0.3265, 0.7649], ["O", "2i", 0.1666, 0.7073, 0.0904], ["O", "2i", 0.128, 0.1161, 0.2079], ["O", "2i", 0.186, 0.4658, 0.2234], ["O", "2i", 0.2978, 0.9584, 0.981], ["O", "2i", 0.2819, 0.5704, 0.886], ["O", "2i", 0.3022, 0.2765, 0.5485], ["O", "2i", 0.3695, 0.9448, 0.5156], ["O", "2i", 0.4485, 0.7216, 0.6986], ["O", "2i", 0.3793, 0.2562, 0.0168], ["O", "2i", 0.4954, 0.0408, 0.7732]], "relaxed_in": "r²SCAN+rVV10", "starting_structure": "a measured one from the Crystallography Open Database"}, "ground_state": {"method": "r²SCAN+rVV10", "program": "dft", "energy_above_hull_meV_per_atom": 112, "band_gap_eV": 0.59, "magnetic_order": "ferromagnetic", "kind_of_order_is_decided_in_this_method": false}, "notes_on_the_results": {"notes": ["Both edges belong to the majority spin.", "The conduction bands are as low at the zone-boundary point k = (0.5, 0.5, 0.5), to within 0.01 eV.", "The remaining notes are on the crystal's structure and ground state.", "The crystal's relaxation moved far from the starting structure.", "Its Eu has a moment of about 6 μB, which marks it as trivalent, or nearly so. The real trivalent ion has no moment in its ground state, since its orbital moment, which is left out here, cancels its spin. r²SCAN+rVV10 also puts its one empty majority-spin 4f level at or just above the Fermi level, which closes any real gap or makes it far too narrow.", "The magnetic order is undecided, since the lowest states are too close to rank with confidence."]}, "run_times": {"this_property": ["HSE06 single point with band energies (66 atoms, 12 k-points, bands at 7 k-points, spin-polarised): 97 s on 32 vCPUs (AMD EPYC)."]}}